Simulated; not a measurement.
{"formula": "Pd5Sb2Te2", "space_group": "C2/m", "property": "plasma frequency and Fermi velocity", "method": {"name": "r²SCAN", "program": "The DFT code and BoltzTraP2 26.3.1", "known_error": "In our tests on 28 metals, its plasma frequencies missed the measured ones by 13% in the median and were mostly too high, most of all in the magnets Fe and FeSn, at 1.7 and 2.6 times the measured."}, "notes": ["BoltzTraP2 interpolated the bands from 2254 irreducible k-points. The sums over the Fermi surface are at 300 K, without spin–orbit coupling. The plasma frequency is Drude's, unscreened. All electrons are taken to have one mean free path λ, which isn't calculated. Correlations that make electrons heavier are left out."], "values": {"plasma_frequency_eV": 3.48, "rms_fermi_velocity_1e5_m_per_s": 4.92, "resistivity_times_mean_free_path_1e-16_ohm_m2": 21.8, "lowest_plasma_frequency_eV": 2.93, "highest_plasma_frequency_eV": 3.96, "resistivity_times_mean_free_path_along_best_axis_1e-16_ohm_m2": 16.2, "resistivity_times_mean_free_path_along_worst_axis_1e-16_ohm_m2": 32.3}, "structure": {"cell": {"a": 12.97, "b": 4.081, "c": 8.76, "beta": 123.24}, "sites": [["Pd", "2a", 0, 0, 0], ["Pd", "4i", 0.1001, 0, 0.7839], ["Pd", "4i", 0.4095, 0, 0.7162], ["Sb", "4i", 0.351, 0, 0.9773], ["Te", "4i", 0.1382, 0, 0.512]], "relaxed_in": "r²SCAN", "starting_structure": "a calculated one from the Alexandria database"}, "ground_state": {"method": "r²SCAN", "program": "dft", "energy_above_hull_meV_per_atom": 90, "magnetic_order": "none"}, "notes_on_the_results": {"notes": ["The plasma frequency is 3.96 eV along b, 3.49 at 20° from the normal to the ab plane and 2.93 at 2° from [10−1], with a root mean square of 3.48. On their own k-mesh, these sums have 0.41 states per eV and atom at the Fermi level.", "The resistivity times λ is 16.2 × 10⁻¹⁶ Ω m² along b, 22.5 at 19° from the normal to the ab plane and 32.3 at 19° from a, with a harmonic mean of 21.8."]}, "run_times": {"this_property": ["r²SCAN single point with band energies, 8 runs (9 atoms, 240 k-points): from 15 s (bands at 119 k-points) to 50 s (bands at 320 k-points) on 16 vCPUs (Intel Xeon), summing to 4.0 min.", "BoltzTraP2, band interpolation and Boltzmann transport, 4 runs (9 atoms, 7 bands): from 6 s (119 irreducible k-points) to 37 s (2,254 irreducible k-points) on 4 vCPUs (AMD EPYC), summing to 59 s.", "Together these used 68 vCPU-minutes."]}}